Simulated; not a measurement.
{"formula": "ZrPd14In", "space_group": "P4/mmm", "property": "electric field gradients and quadrupole couplings", "method": {"name": "r²SCAN", "program": "our DFT code", "known_error": "In our tests on 74 crystals, 83 quadrupole couplings of various elements lay typically 10% from the measured ones, and within 25% four times in five, though small ones can be far off."}, "notes": ["The gradients are for atoms at rest. Vzz is the tensor's principal value of largest size. A coupling is the size of eQVzz/h, for the isotope's tabulated quadrupole moment Q (Stone, IAEA, INDC(NDS)-0833, 2021). A site's number counts its element's sites in the structure's order.", "Spin–orbit coupling is left out, which can move the gradients at and beside In. In our tests it moved some heavy elements' by next to nothing, and Bi's in Bi₂Se₃ by over half."], "caution": "Some of these results are doubtful; see the notes after them.", "values": {"sites": {"Zr": {"Vzz_1e21_V_per_m2": -2.27, "asymmetry": 0.0, "isotope": "91Zr", "quadrupole_coupling_size_MHz": 9.65, "highest_NQR_line_MHz": 2.89}, "Pd1": {"Vzz_1e21_V_per_m2": -2.02, "asymmetry": 0.0, "isotope": "105Pd", "quadrupole_coupling_size_MHz": 32.3, "highest_NQR_line_MHz": 9.68}, "Pd2": {"Vzz_1e21_V_per_m2": -4.32, "asymmetry": 0.0, "isotope": "105Pd", "quadrupole_coupling_size_MHz": 69.0, "highest_NQR_line_MHz": 20.7}, "Pd3": {"Vzz_1e21_V_per_m2": -0.71, "asymmetry": 0.92, "isotope": "105Pd", "quadrupole_coupling_size_MHz": 11.4, "highest_NQR_line_MHz": 3.05}, "Pd4": {"Vzz_1e21_V_per_m2": 8.23, "asymmetry": 0.69, "isotope": "105Pd", "quadrupole_coupling_size_MHz": 131, "highest_NQR_line_MHz": 36.6}, "Pd5": {"Vzz_1e21_V_per_m2": 4.06, "asymmetry": 0.78, "isotope": "105Pd", "quadrupole_coupling_size_MHz": 64.8, "highest_NQR_line_MHz": 17.8}, "In": {"Vzz_1e21_V_per_m2": -0.85, "asymmetry": 0.0, "Vzz_axis": "along c", "isotope": "115In", "quadrupole_coupling_size_MHz": 15.9, "highest_NQR_line_MHz": 2.66}}}, "structure": {"cell": {"a": 5.621, "c": 7.838}, "sites": [["Zr", "1a", 0, 0, 0], ["Pd", "1b", 0, 0, 0.5], ["Pd", "1d", 0.5, 0.5, 0.5], ["Pd", "2e", 0, 0.5, 0.5], ["Pd", "2f", 0, 0.5, 0], ["Pd", "8r", 0.2483, 0.2483, 0.2506], ["In", "1c", 0.5, 0.5, 0]], "relaxed_in": "r²SCAN", "starting_structure": "a calculated one from the Alexandria database"}, "ground_state": {"method": "r²SCAN", "program": "our DFT code", "energy_above_hull_meV_per_atom": 30, "magnetic_order": "none"}, "notes_on_the_results": {"notes": ["By Löwdin's projections, In's p orbital along the axis of Vzz holds 0.72 electrons, and the two across it 0.71 each on average. These counts move charge from anions to cations, so they compare only between sites with like neighbours, and to about 0.03 electron. In our tests an imbalance of under 0.2 electron followed the gradient poorly.", "The gradient at Pd1, Pd2, Pd3, Pd4 and Pd5 is what is left of large parts that cancel. In our repeats of gradients over 0.3 × 10²¹ V/m² that passed our other checks, our DFT code's and VASP's sizes differed by over a quarter at 3 of 36 sites of Pd and 12 of 55 of Pt.", "At Zr, Pd1, Pd2, Pd3, Pd4 and Pd5, a coarser mesh of k-points may change the gradient by up to a quarter, or by 0.04 × 10²¹ V/m² where it is small.", "Where the asymmetry is near 1, Vzz's sign and axis say little."]}, "run_times": {"this_property": ["Our DFT code, r²SCAN single point with electric field gradients (16 atoms, 768 k-points): 22 s on 16 vCPUs (AMD EPYC).", "Our DFT code, r²SCAN single point with electric field gradients (16 atoms, 392 k-points): 47 s on 4 vCPUs (Intel Xeon).", "Our DFT code, r²SCAN single point (16 atoms, 864 k-points): 34 s on 16 vCPUs (AMD EPYC).", "Together these used 18 vCPU-minutes."]}}